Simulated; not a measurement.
{"formula": "Na4CdUO6", "space_group": "C2/m", "property": "effective masses", "method": {"name": "r²SCAN without spin–orbit coupling or phonons, as the bare bands' conductivity masses, averaged over each edge's carriers at 300 K", "program": "The DFT code and BoltzTraP2 26.3.1"}, "notes": ["A carrier's mass is the harmonic mean over directions.", "The distance to the next band is the least at one k-point, among the states within 0.1 eV of the edge.", "A density-of-states mass gives the effective density of states at 300 K, and can lie under the conductivity mass where a band isn't parabolic.", "Values are capped at 50 mₑ. A heavier mass is only rough, and the interpolation's noise can make it far too light.", "In reality an actinide's 5f bands are much changed by spin–orbit coupling and by correlation, which are left out, so the figures for any edge that is made of them are only a rough guide.", "Coordinates of k are in the reciprocal axes of the conventional cell.", "The remaining notes are on the crystal's structure and ground state.", "Where empty 5f levels set the gap, that in r²SCAN can be far narrower than a hybrid functional's, and we haven't tested it against measurement.", "With spin–orbit coupling a gap in r²SCAN is usually too narrow, so it needn't be nearer the real one than the gap without."], "caution": "Some of these results are doubtful; see the notes after them.", "values": {"electron_mass_mₑ": "over 50", "electron_masses_by_direction_mₑ": {"at 3° from [101]": "over 50", "at 4° from [10−1]": "over 50", "along b": "over 50"}, "electron_density_of_states_mass_mₑ": 36, "effective_density_of_conduction_states_at_300_K_per_cm3": 5.4e+21, "conduction_bottom_at": "zone-boundary point k = (0.5, 0.5, −0.5)", "distance_to_the_next_conduction_band_eV": 0.67, "hole_mass_mₑ": 4.1, "hole_masses_by_direction_mₑ": {"at 4° from [101]": 2.4, "along b": 4.0, "at 4° from [10−1]": 14}, "hole_density_of_states_mass_mₑ": 7.2, "effective_density_of_valence_states_at_300_K_per_cm3": 4.8e+20, "valence_top_at": "near k = (0.42, 1, −0.29)", "distance_to_the_next_valence_band_eV": 0.0}, "structure": {"cell": {"a": 5.683, "b": 10.219, "c": 5.651, "beta": 109.85}, "sites": [["Na", "4g", 0, 0.3211, 0], ["Na", "4h", 0, 0.1707, 0.5], ["Cd", "2a", 0, 0, 0], ["U", "2d", 0, 0.5, 0.5], ["O", "4i", 0.2804, 0, 0.7196], ["O", "8j", 0.2337, 0.3532, 0.7358]], "relaxed_in": "r²SCAN", "starting_structure": "a calculated one, made by putting other elements into a structure from the Materials Project or the Crystallography Open Database and relaxing it with the learned potential PET-OMat"}, "ground_state": {"method": "r²SCAN", "program": "dft", "energy_above_hull_meV_per_atom": 16, "magnetic_order": "none"}, "notes_on_the_results": {"notes": ["The conduction band comes within 0.02 eV of its bottom at a point near k = (0.42, 1, −0.29) too.", "Electrons, whose edge lies at the zone-boundary point k = (0.5, 0.5, −0.5): 60 mₑ at 3° from [101], 180 at 4° from [10−1] and 310 along b, with a harmonic mean of 120. Their band comes within 0.02 eV of that edge at a point near k = (0.42, 1, −0.29), where the gap counts as direct. Their density-of-states mass, with all bands and valleys, is 35.9 mₑ. At the edge's own wavevector, the next band lies 0.80 eV higher. Among the states within 0.1 eV of the edge, that vertical distance falls to about 0.67 eV."], "on_the_method": {"known_error": "We have no test on bands as narrow as its electrons' and holes', whose masses depend strongly on the functional, and whose real carriers often hop as small polarons."}}, "run_times": {"this_property": ["r²SCAN single point with band energies, 5 runs (12 atoms, 4×4×4 k-mesh): from 5 s (bands at 264 k-points) to 26 s (bands at 320 k-points) on 16 vCPUs, summing to 59 s.", "r²SCAN single point with band energies (12 atoms, 4×4×4 k-mesh, bands at 1 k-point): 5 s on 4 vCPUs (AMD EPYC).", "BoltzTraP2, band interpolation and Boltzmann transport (12 atoms, 4 bands, 627 irreducible k-points): 7 s on 4 vCPUs (Intel Xeon).", "Together these used 17 vCPU-minutes."]}}